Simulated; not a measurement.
{"formula": "Sr3Zn3Si2", "space_group": "Cmcm", "property": "orbital make-up of the electronic states", "method": {"name": "r²SCAN, with Löwdin's projections of the states", "program": "our DFT code", "known_error": "In our tests on 61 crystals, our DFT code and VASP agreed within 0.05 eV on a centre and 1 point on a share nine times in ten, but another choice of orbitals often changes a share by 10 to 60% of itself, and typically moves a centre by 0.1 eV, or by 0.3 for an early metal's d and 0.7 for a metal's p."}, "notes": ["Our DFT code projects the states on free atoms' orbitals, made orthogonal by Löwdin's method, and our own script averages over energy, so counts and shares are approximate.", "A shell's centre is the mean energy of the middle 80% of its filled states, over all its element's atoms, and its marks are the means around their 10% and 90% points. Its count includes its share of the bonds, so a formally empty shell has one too.", "In our tests against measurement (in arXiv:1505.05245 and arXiv:2007.11150), r²SCAN put the d states of Zn and Cd 1.6 to 3.2 eV too high.", "Energies are from the Fermi level, and states are counted down to −17 eV. A shell may have gaps between its marks, so its centre is a mean and needn't be a level. Weight in a distant band can pull a mark far out, and the centre too.", "Densities of states are of both spins, and are converged to about 5%, except beside narrow peaks and in dips. Those at the Fermi level are averaged over about 0.1 eV, so beside a steep edge they take in its tail.", "The rest of the states lies in shells that aren't named, such as most elements' outer s, or in no orbital, as between the atoms. Most metals' empty p shells aren't projected on, so their neighbours' counts and shares take in part of that weight.", "The empty d shell of Sr is projected on for the shares, and not for the counts.", "The d shell of Sr is wide enough to take in part of the neighbours' states, so its weight at the Fermi level can be too high."], "values": {"filled_shells": {"Zn 3d": {"electrons_per_atom": 10.0, "centre_eV": -7.36, "lower_mark_eV": -7.8, "upper_mark_eV": -7.0}, "Si 3p": {"electrons_per_atom": 4.2, "centre_eV": -1.98, "lower_mark_eV": -4.8, "upper_mark_eV": -0.7}}, "states_at_the_fermi_level_per_eV_per_atom": 0.44, "mean_states_per_eV_per_atom_in_ranges_from_the_fermi_level": {"−1.5 to 0 eV": 0.54, "−0.3 to 0 eV": 0.44, "0 to 0.3 eV": 0.59, "0 to 1.5 eV": 0.43}, "shares_at_the_fermi_level_percent": {"Sr 4d": 50, "Si 3p": 17, "Zn 3d": 1, "the rest": 33}, "states_at_the_fermi_level_per_eV_per_atom_of_its_element": {"Sr 4d": 0.58, "Zn 3d": 0.006, "Si 3p": 0.29}}, "structure": {"cell": {"a": 4.263, "b": 11.81, "c": 16.341}, "sites": [["Sr", "4c", 0, 0.0506, 0.25], ["Sr", "8f", 0, 0.349, 0.0901], ["Zn", "4c", 0, 0.7594, 0.25], ["Zn", "8f", 0, 0.0718, 0.0582], ["Si", "8f", 0, 0.3608, 0.6148]], "relaxed_in": "r²SCAN", "starting_structure": "a calculated one from the Alexandria database"}, "ground_state": {"method": "r²SCAN", "program": "our DFT code", "energy_above_hull_meV_per_atom": 56, "magnetic_order": "none"}, "notes_on_the_results": {"notes": ["Within 1.5 eV of the Fermi level the density of states, per eV and atom and averaged over about 0.1 eV, is highest (0.77) at −1.20 eV. It stays above half of that from −2.18 to −0.43 eV, which reaches beyond those 1.5 eV. Within 1.5 eV of the Fermi level it is lowest (0.23) at +0.70 eV."]}, "run_times": {"this_property": ["Our DFT code, r²SCAN single point with density of states, 2 runs (16 atoms, 243 k-points, 1,024-point k-mesh for the density of states): 63 to 79 s each on 16 vCPUs (AMD EPYC).", "Of these, the runs added for the analysis of the shells (methods run: r²SCAN) used 21 vCPU-minutes.", "Of these, the runs added for the analysis of the Fermi level (methods run: r²SCAN) used 17 vCPU-minutes.", "A calculation may also rest on runs that weren't added for it."]}}